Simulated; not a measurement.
{"formula": "KLuGeSe3", "space_group": "P2_1/m", "property": "band gap", "method": {"name": "HSE06, without phonons or spin–orbit coupling, but for the values that name the coupling", "program": "dft", "known_error": "In our tests on 150 semiconductors to which it gave 1 to 4 eV, HSE06 missed the measured gap by 0.3 eV on average, and was up to about 1 eV too narrow in ionic ones."}, "notes": ["HSE06's band edges were sought on its k-mesh, at points where the ground state's bands lie at or near their edges, and where its own levels pointed to a narrower gap. So a place that symmetry doesn't fix is usually taken from those bands, and is only rough.", "Coordinates of k are in the reciprocal axes of the conventional cell."], "structure": {"cell": {"a": 8.423, "b": 3.954, "c": 10.712, "beta": 108.95}, "sites": [["K", "2e", 0.2297, 0.25, 0.2766], ["Lu", "2e", 0.6341, 0.25, 0.1564], ["Ge", "2e", 0.1277, 0.25, 0.5558], ["Se", "2e", 0.1125, 0.25, 0.7801], ["Se", "2e", 0.6091, 0.25, 0.8931], ["Se", "2e", 0.6622, 0.25, 0.4271]], "relaxed_in": "r²SCAN+rVV10", "starting_structure": "a calculated one from the Open Quantum Materials Database"}, "values": {"band_gap_eV": 1.52, "gap_type": "indirect", "valence_top_at": "near k = (0.5, 0.1, −0.5)", "conduction_bottom_at": "Γ", "least_direct_gap_eV": 1.61, "least_direct_gap_at": "Γ", "band_gap_with_spin_orbit_eV": 1.5}, "ground_state": {"method": "r²SCAN+rVV10", "program": "dft", "energy_above_hull_meV_per_atom": 22, "band_gap_eV": 1.2, "magnetic_order": "none"}, "notes_on_the_results": {"notes": ["The gap with spin–orbit coupling is HSE06's, less the 0.02 eV that the coupling takes from the gap in r²SCAN on this structure."]}, "run_times": {"this_property": ["HSE06 single point with band energies (12 atoms, 48 k-points, bands at 3 k-points): 44 s on 16 vCPUs (Intel Xeon).", "r²SCAN single point, 2 runs (12 atoms): 11 s (30 k-points) and 31 s (120 k-points) on 4 vCPUs (Intel Xeon).", "r²SCAN single point with band energies (12 atoms, 30 k-points, bands at 69 k-points): 15 s on 16 vCPUs (Intel Xeon).", "r²SCAN single point with band energies, 2 runs (12 atoms, 30 k-points): 28 s (bands at 34 k-points) and 28 s (bands at 30 k-points) on 4 vCPUs (Intel Xeon).", "r²SCAN+SOC single point with band energies (12 atoms, 30 k-points, with a search for the band edges over many further k-points): 32 s on 16 vCPUs (Intel Xeon).", "Together these used 31 vCPU-minutes.", "Of these, the runs added for a study of the band edges with spin–orbit coupling (methods run: r²SCAN, r²SCAN+SOC) used 19 vCPU-minutes.", "A calculation may also rest on runs that weren't added for it."]}}